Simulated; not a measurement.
{"material": "amorphous Sc₀.₆Mg₀.₄O₁.₁₁N₀.₁₂ on 4H-SiC", "family": "amorphous insulators on GaN and silicon carbide", "design": {"channel": "4H-SiC", "host": "Sc", "guest": "Mg", "share": 0.4, "nitrogen": 0.1}, "what": "one cell of amorphous Sc₀.₆Mg₀.₄O₁.₁₁N₀.₁₂", "formula": "Mg20Sc30N6O56", "method": "Quenched from the melt with the learned potential PET-MAD, which also gave the vibrations, and relaxed with its cell in r²SCAN (our DFT code). The gap with vibrations is from one snapshot, so its difference from the gap at rest is noisy. A gap is at Γ. It passes over one filled level for every 20 anions, and up to as many empty ones that are spread over fewer than ten atoms. The optical permittivity is from r²SCAN in VASP.", "check_against_measurements": {"summary": "Barriers for holes were compared with 18 photoemission values from three groups, mostly of simple oxides on GaN. A change of insulator within one group's values was 0.63 eV off, against 1.03 eV for predicting no change, but among the metal oxides alone it was hardly better than predicting no change. Barriers for electrons failed the same check (1.6 eV off, no better than no change), and oxynitrides, the interface's own dipole and the other properties are unchecked.", "properties": {"barrier for holes": {"bar": "missed, with an error in a change of 0.63 eV, where 0.5 was allowed and predicting no change gives 1.03", "least_change_taken_as_resolved": "0.65 eV"}}, "failed": {"barrier for electrons": "an error in a change of 1.63 eV, against a bar of 0.50 and 1.60 for predicting no change"}}, "known_limit": "Against 12 measured cases on GaN and SiC, ten of this method's conduction edges were within about 0.8 eV, as often high as low. MgO's was about 3 eV too low, and that of an oxide of Al and Ti 1.5 eV too high. So a change in the barrier for electrons between insulators was no better than predicting none.", "caveats": ["By our own rule, a cell is partly crystallised if its cations' strongest Bragg peak is over half a perfect crystal's. Glassy ones have 0.15 to 0.4 of it, and some lie between.", "The hybrid's gaps of these glasses can miss those of real films by about 2 eV either way. Silica's is 9.9 eV against a measured 8.9 (Afanas'ev and Stesmans, 2000), and MgO's barriers on GaN are 2.3 eV for holes and 0.1 for electrons, against a measured 1.2 and 2.8 (Supardan and colleagues, 2019)."], "quench_ps": 13.8, "partly_crystallised": false, "density_g_cm3": 3.381, "optical_permittivity_zz": 3.872, "gap_ev": {"r2scan": 3.558, "hse06": 4.41, "dielectric_dependent_pbe0": 5.207, "dielectric_dependent_pbe0_with_vibrations": 4.992}, "cations": {"Mg": {"anions_around": 4.75, "median_bond_angstrom": 2.05}, "Sc": {"anions_around": 5.7, "median_bond_angstrom": 2.102}}, "largest_force_left_ev_angstrom": 0.038, "structure_from_learned_potential": {"lattice_angstrom": [[11.175, 0.0, 0.0], [0.0, 11.175, 0.0], [0.0, 0.0, 11.175]], "sites_fractional": [["Sc", 0.9924, 0.5453, 0.0362], ["Mg", 0.8335, 0.7374, 0.8946], ["O", 0.4027, 0.3658, 0.1312], ["Sc", 0.9385, 0.0469, 0.9684], ["N", 0.6001, 0.9599, 0.1604], ["O", 0.0563, 0.9653, 0.571], ["Sc", 0.3105, 0.277, 0.5999], ["Sc", 0.6517, 0.0942, 0.0365], ["Sc", 0.4327, 0.952, 0.0641], ["O", 0.9959, 0.7424, 0.5223], ["Mg", 0.6263, 0.7736, 0.3882], ["O", 0.4679, 0.7494, 0.4508], ["O", 0.9067, 0.8767, 0.9665], ["O", 0.532, 0.2208, 0.3839], ["O", 0.2091, 0.6243, 0.4167], ["O", 0.6649, 0.2634, 0.0913], ["Sc", 0.8813, 0.6181, 0.464], ["O", 0.8071, 0.7965, 0.7322], ["O", 0.2764, 0.9061, 0.9732], ["Sc", 0.429, 0.8605, 0.6035], ["O", 0.9555, 0.302, 0.7146], ["O", 0.7507, 0.0701, 0.8848], ["O", 0.6905, 0.3528, 0.8555], ["Sc", 0.0975, 0.2278, 0.4052], ["O", 0.8472, 0.4541, 0.1171], ["Sc", 0.2421, 0.4526, 0.0607], ["N", 0.4788, 0.1259, 0.9643], ["O", 0.9055, 0.9181, 0.2897], ["O", 0.7364, 0.7036, 0.495], ["Sc", 0.8004, 0.2238, 0.7823], ["Sc", 0.573, 0.363, 0.705], ["Mg", 0.9629, 0.8494, 0.6655], ["Sc", 0.3117, 0.759, 0.3523], ["Mg", 0.142, 0.665, 0.8633], ["O", 0.1646, 0.1751, 0.5678], ["Sc", 0.1021, 0.2651, 0.8824], ["Mg", 0.7893, 0.1018, 0.5148], ["Sc", 0.2301, 0.0131, 0.528], ["O", 0.1316, 0.8121, 0.2726], ["Mg", 0.1227, 0.6326, 0.253], ["Mg", 0.981, 0.0769, 0.2336], ["Sc", 0.2907, 0.734, 0.0555], ["O", 0.4954, 0.4724, 0.3617], ["O", 0.6616, 0.6273, 0.8305], ["Sc", 0.5348, 0.3415, 0.9887], ["O", 0.8988, 0.5723, 0.8766], ["Mg", 0.7734, 0.5962, 0.2049], ["O", 0.9344, 0.6199, 0.2841], ["O", 0.4128, 0.0162, 0.4724], ["Sc", 0.9885, 0.483, 0.7492], ["Mg", 0.4069, 0.3216, 0.3123], ["O", 0.204, 0.2767, 0.0223], ["O", 0.0649, 0.9982, 0.1011], ["O", 0.4445, 0.7017, 0.6917], ["Mg", 0.5523, 0.1215, 0.5457], ["Mg", 0.2139, 0.9751, 0.2079], ["O", 0.067, 0.0822, 0.8311], ["Mg", 0.158, 0.7035, 0.5866], ["Sc", 0.8693, 0.3483, 0.541], ["N", 0.7112, 0.2557, 0.6027], ["Mg", 0.0129, 0.1224, 0.6448], ["O", 0.1008, 0.473, 0.1744], ["O", 0.9211, 0.2384, 0.9491], ["O", 0.4634, 0.43, 0.8391], ["N", 0.3409, 0.456, 0.5973], ["O", 0.7781, 0.6851, 0.0538], ["Sc", 0.4887, 0.5483, 0.2015], ["O", 0.3188, 0.6105, 0.1928], ["Sc", 0.1882, 0.945, 0.8256], ["O", 0.2566, 0.8341, 0.5137], ["Sc", 0.7233, 0.9514, 0.75], ["Mg", 0.2064, 0.4642, 0.468], ["N", 0.3058, 0.5986, 0.9254], ["Sc", 0.7313, 0.5187, 0.9481], ["Sc", 0.8434, 0.2699, 0.1058], ["O", 0.2298, 0.304, 0.7623], ["O", 0.0366, 0.4103, 0.4462], ["Sc", 0.4803, 0.6437, 0.8667], ["O", 0.9352, 0.1864, 0.4829], ["Mg", 0.6303, 0.3763, 0.4369], ["Mg", 0.3441, 0.1981, 0.0703], ["O", 0.0964, 0.4553, 0.9145], ["Mg", 0.6298, 0.7795, 0.0997], ["N", 0.0949, 0.6956, 0.0486], ["Mg", 0.448, 0.0839, 0.7853], ["O", 0.5829, 0.5099, 0.0485], ["O", 0.6696, 0.013, 0.415], ["O", 0.3516, 0.8543, 0.2025], ["O", 0.5614, 0.9762, 0.6796], ["Sc", 0.2878, 0.4721, 0.7742], ["O", 0.1074, 0.8025, 0.7604], ["O", 0.8474, 0.0461, 0.6724], ["Sc", 0.4983, 0.0545, 0.3155], ["O", 0.3593, 0.0862, 0.1979], ["O", 0.9743, 0.2532, 0.2437], ["O", 0.8678, 0.5231, 0.6217], ["O", 0.7966, 0.4345, 0.388], ["Sc", 0.0332, 0.8806, 0.4082], ["O", 0.6194, 0.675, 0.2432], ["O", 0.3145, 0.9868, 0.704], ["Mg", 0.7213, 0.6352, 0.6618], ["O", 0.831, 0.0875, 0.1281], ["O", 0.1281, 0.049, 0.3503], ["Mg", 0.7498, 0.9876, 0.2579], ["O", 0.6073, 0.4976, 0.5926], ["O", 0.486, 0.7752, 0.9968], ["O", 0.4645, 0.2157, 0.6673], ["Sc", 0.9927, 0.8299, 0.1213], ["O", 0.2613, 0.3091, 0.4027], ["Sc", 0.4597, 0.576, 0.5373], ["Sc", 0.9568, 0.4282, 0.2847], ["O", 0.1358, 0.5699, 0.7038]]}, "structure_after_r2scan": {"lattice_angstrom": [[11.258, 0.019, -0.133], [0.019, 11.249, -0.174], [-0.133, -0.174, 10.922]], "sites_fractional": [["Sc", 0.9919, 0.5474, 0.0375], ["Mg", 0.8227, 0.7323, 0.8905], ["O", 0.4041, 0.3697, 0.1282], ["Sc", 0.9371, 0.05, 0.9639], ["N", 0.5968, 0.9651, 0.1552], ["O", 0.0598, 0.9634, 0.5739], ["Sc", 0.3122, 0.2736, 0.5979], ["Sc", 0.6473, 0.0998, 0.0352], ["Sc", 0.4302, 0.9542, 0.0602], ["O", 0.9966, 0.7441, 0.5208], ["Mg", 0.6286, 0.7875, 0.397], ["O", 0.4712, 0.7489, 0.4555], ["O", 0.8975, 0.8826, 0.9429], ["O", 0.5307, 0.213, 0.3799], ["O", 0.2118, 0.6227, 0.4217], ["O", 0.6643, 0.2708, 0.0886], ["Sc", 0.8819, 0.6172, 0.4692], ["O", 0.8066, 0.7913, 0.7236], ["O", 0.2672, 0.9066, 0.9854], ["Sc", 0.4286, 0.8557, 0.6111], ["O", 0.9567, 0.3002, 0.713], ["O", 0.7442, 0.0775, 0.8816], ["O", 0.6896, 0.3529, 0.8506], ["Sc", 0.1008, 0.2248, 0.4022], ["O", 0.8452, 0.4585, 0.1107], ["Sc", 0.24, 0.4553, 0.0626], ["N", 0.4752, 0.1282, 0.9637], ["O", 0.9016, 0.9166, 0.285], ["O", 0.7347, 0.6966, 0.4928], ["Sc", 0.7996, 0.2222, 0.7777], ["Sc", 0.5697, 0.3629, 0.6998], ["Mg", 0.9641, 0.8498, 0.6683], ["Sc", 0.3135, 0.7595, 0.3548], ["Mg", 0.1413, 0.6666, 0.8648], ["O", 0.1656, 0.1732, 0.5681], ["Sc", 0.1002, 0.2668, 0.8786], ["Mg", 0.7886, 0.0965, 0.5124], ["Sc", 0.2318, 0.01, 0.5305], ["O", 0.1377, 0.8121, 0.2754], ["Mg", 0.1186, 0.6373, 0.2588], ["Mg", 0.9757, 0.0758, 0.2353], ["Sc", 0.2897, 0.7361, 0.0625], ["O", 0.5005, 0.4699, 0.3608], ["O", 0.667, 0.6334, 0.8409], ["Sc", 0.531, 0.3453, 0.9905], ["O", 0.8951, 0.5686, 0.8766], ["Mg", 0.7755, 0.6035, 0.207], ["O", 0.9367, 0.6163, 0.2892], ["O", 0.4092, 0.0144, 0.4749], ["Sc", 0.9913, 0.4807, 0.7471], ["Mg", 0.4087, 0.3205, 0.3117], ["O", 0.2016, 0.28, 0.0237], ["O", 0.0528, 0.9948, 0.097], ["O", 0.4457, 0.6972, 0.6976], ["Mg", 0.5536, 0.1157, 0.5441], ["Mg", 0.2088, 0.9716, 0.1991], ["O", 0.0689, 0.0844, 0.8307], ["Mg", 0.1581, 0.7051, 0.5884], ["Sc", 0.8706, 0.3424, 0.5357], ["N", 0.7115, 0.2528, 0.5963], ["Mg", 0.0135, 0.121, 0.6412], ["O", 0.1031, 0.4767, 0.1783], ["O", 0.9193, 0.2392, 0.9467], ["O", 0.4674, 0.4361, 0.8389], ["N", 0.352, 0.4507, 0.5965], ["O", 0.8001, 0.712, 0.0715], ["Sc", 0.4934, 0.5544, 0.2048], ["O", 0.324, 0.6183, 0.2005], ["Sc", 0.1878, 0.9472, 0.8283], ["O", 0.2604, 0.8318, 0.5219], ["Sc", 0.7286, 0.948, 0.7499], ["Mg", 0.2081, 0.4636, 0.4705], ["N", 0.3055, 0.5981, 0.9315], ["Sc", 0.7343, 0.5066, 0.944], ["Sc", 0.8421, 0.2722, 0.1055], ["O", 0.2304, 0.3096, 0.7614], ["O", 0.039, 0.4046, 0.4519], ["Sc", 0.4827, 0.6383, 0.8738], ["O", 0.9334, 0.178, 0.4744], ["Mg", 0.6345, 0.3707, 0.4334], ["Mg", 0.3416, 0.2002, 0.0671], ["O", 0.0954, 0.4568, 0.9155], ["Mg", 0.6306, 0.7849, 0.1022], ["N", 0.0901, 0.6983, 0.049], ["Mg", 0.4516, 0.0841, 0.7827], ["O", 0.5886, 0.5154, 0.0498], ["O", 0.6664, 0.9955, 0.418], ["O", 0.3598, 0.8633, 0.214], ["O", 0.5641, 0.9732, 0.6822], ["Sc", 0.2901, 0.4745, 0.7721], ["O", 0.1114, 0.8021, 0.7611], ["O", 0.8493, 0.0443, 0.6725], ["Sc", 0.4862, 0.0454, 0.312], ["O", 0.3528, 0.0885, 0.1931], ["O", 0.9791, 0.2544, 0.2393], ["O", 0.8672, 0.5189, 0.6218], ["O", 0.7996, 0.4269, 0.383], ["Sc", 0.0322, 0.88, 0.4051], ["O", 0.6209, 0.6826, 0.2449], ["O", 0.3163, 0.9857, 0.7117], ["Mg", 0.7206, 0.6321, 0.6623], ["O", 0.8247, 0.0921, 0.13], ["O", 0.1265, 0.046, 0.3484], ["Mg", 0.7465, 0.9883, 0.2561], ["O", 0.61, 0.4969, 0.5947], ["O", 0.4824, 0.7762, 0.9999], ["O", 0.4664, 0.213, 0.6666], ["Sc", 0.9707, 0.8268, 0.1078], ["O", 0.2623, 0.3067, 0.4003], ["Sc", 0.4635, 0.5747, 0.5362], ["Sc", 0.9618, 0.4285, 0.2864], ["O", 0.1372, 0.5681, 0.7007]]}, "run_times": ["r²SCAN and HSE06 on the channel's crystal in our DFT code (8 atoms): 8 s on 16 vCPUs (Intel Xeon).", "melt, quench and vibrations of the glass with PET-MAD, 6 runs (112 atoms): 1,829 to 2,028 s each on 4 vCPUs (AMD EPYC).", "r²SCAN relaxation of the glass in our DFT code, 6 runs (112 atoms): 123 to 579 s each on 16 vCPUs (Intel Xeon).", "levels of the glass in our DFT code, once with HSE06 and twice with dielectric-dependent PBE0, 6 runs (112 atoms): 379 to 785 s each on 16 vCPUs (Intel Xeon).", "melt and quench of the insulator on the channel with PET-MAD, 10 runs (287 atoms): 539 to 2,625 s each on 16 vCPUs (AMD EPYC, Intel Xeon).", "r²SCAN relaxation of the stack in our DFT code, 10 runs (383 atoms): 215 to 644 s each on 16 vCPUs (Intel Xeon)."]}